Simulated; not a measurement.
{"material": "amorphous La₃₉Hf₃₂Al₂₉ oxide", "nominal_atomic_percent": {"Al": 10.9, "Hf": 12.03, "La": 14.66, "O": 62.41}, "how_its_cells_were_made": "The learned potential PET-MAD-S 1.6 cooled 6 melts of about 102 atoms (starting temperature 4300 to 4500 K) at 95 to 99 K/ps, with its pressure corrected to DFT's, to 45% of their starting temperature, and then to 300 K in a few ps. VASP, in r²SCAN+rVV10 without spin, then relaxed each glass's atoms and volume at 0 K. Springs kept the hot anions from pairing. So fast a quench leaves more disorder than a real glass has, and the composition may really crystallise or unmix.", "cell": "Number 1 of 6. One cell's values scatter about the glass's.", "atoms_in_the_cell": {"Al": 11, "Hf": 12, "La": 15, "O": 63}, "structure": {"method": "A learned potential's quench, last relaxed in r²SCAN+rVV10 by our DFT code.", "cubic_cell_side_angstrom": 11.15, "positions_angstrom": {"Al": [[5.93, 8.49, 4.41], [10.78, 5.52, 7.91], [6.4, 9.71, 9.59], [7.84, 3.21, 1.32], [7.17, 1.51, 9.87], [8.65, 4.0, 6.25], [5.54, 4.64, 11.08], [7.42, 8.06, 7.26], [3.9, 9.81, 0.3], [7.83, 4.98, 8.73], [6.12, 5.71, 5.81]], "Hf": [[1.01, 11.03, 9.7], [9.84, 9.53, 3.44], [5.28, 3.54, 3.09], [9.11, 11.03, 0.51], [10.63, 6.4, 4.38], [2.19, 4.41, 9.73], [1.9, 2.08, 7.66], [9.08, 8.03, 9.73], [9.9, 5.23, 0.81], [2.78, 2.03, 4.49], [4.22, 7.07, 1.6], [4.62, 10.77, 3.14]], "La": [[1.04, 0.57, 1.97], [2.49, 5.18, 6.24], [10.27, 2.83, 9.8], [9.98, 3.02, 3.58], [2.18, 8.58, 3.97], [8.81, 0.36, 7.34], [0.2, 8.63, 7.1], [1.26, 7.6, 10.8], [7.57, 7.42, 1.69], [7.43, 0.85, 4.37], [5.48, 2.71, 7.36], [3.92, 1.75, 11.1], [2.05, 4.6, 2.36], [4.0, 10.27, 7.14], [4.86, 6.87, 9.1]], "O": [[3.46, 1.36, 6.36], [9.17, 7.55, 3.44], [4.46, 9.35, 4.85], [10.67, 6.96, 8.92], [0.73, 4.98, 11.1], [5.08, 1.5, 3.94], [9.74, 7.19, 0.33], [5.63, 6.37, 0.27], [1.3, 9.2, 9.11], [10.05, 9.71, 10.25], [6.03, 3.36, 0.99], [1.05, 2.44, 3.35], [0.49, 9.57, 2.53], [7.51, 2.71, 2.99], [3.27, 3.53, 8.07], [6.05, 8.9, 7.99], [8.65, 9.53, 1.68], [3.81, 4.28, 10.84], [0.14, 6.29, 6.43], [5.61, 7.4, 3.09], [2.34, 10.75, 0.13], [4.68, 5.98, 6.77], [9.79, 0.48, 2.48], [6.19, 4.69, 9.42], [9.41, 4.91, 4.98], [10.85, 0.8, 11.09], [7.63, 10.97, 9.67], [9.73, 3.2, 1.15], [8.84, 2.34, 5.73], [6.14, 4.67, 4.44], [3.8, 9.12, 2.08], [7.94, 1.64, 0.29], [1.68, 2.38, 9.98], [7.08, 4.58, 6.88], [9.22, 10.53, 5.1], [8.86, 8.99, 7.71], [2.69, 0.05, 3.73], [3.61, 3.83, 4.52], [5.54, 1.86, 9.47], [11.09, 8.41, 4.78], [2.55, 6.26, 9.02], [7.73, 6.75, 8.41], [9.36, 4.54, 7.75], [2.24, 6.87, 1.71], [6.53, 9.95, 3.59], [1.44, 2.87, 5.88], [10.8, 5.22, 2.69], [8.93, 4.78, 10.18], [0.72, 4.17, 8.25], [4.32, 5.15, 2.27], [0.01, 0.99, 8.18], [6.79, 7.47, 5.68], [4.78, 10.16, 9.92], [1.58, 6.15, 4.28], [3.41, 2.5, 2.19], [8.04, 5.08, 1.56], [4.86, 0.01, 1.21], [6.55, 0.7, 6.64], [8.18, 2.3, 8.68], [7.24, 8.46, 10.51], [2.27, 8.99, 6.34], [3.66, 8.06, 10.93], [2.6, 0.4, 8.56]]}}, "density": {"method": "The volume that VASP's r²SCAN+rVV10 gave after the learned potential's quench.", "known_error": "It was 4% from the measured density (root mean square) in 45 oxide glasses and dense films.", "g_per_cm3": 6.62}, "thermal_conductivity": {"method": "Calculated by the harmonic theory of Allen and Feldman, in r²SCAN+rVV10 without spin, by our plane-wave PAW DFT code. That relaxed the cell's atoms again at its volume, to 0.003 eV/Å, and found its force constants by perturbation theory, at 500 eV and Γ. They were interpolated to 4×4×4 wavevectors, with the long-ranged forces of the Born charges. A mode's diffusivity sums its couplings to the others by the heat flux, and we gave that sum's delta function a Gaussian's standard deviation of 1.1 meV, which is four spacings of the lower half of the modes. The modes have Bose–Einstein statistics, and the structure is frozen at every temperature. Anharmonicity, the long free paths of sound waves, any electrons' heat and a film's interfaces are left out.", "known_error": "It usually reads low, and it failed its check on films. For about 55 bulk oxide glasses at room temperature, it gave a median 0.8 of the measured value, and 0.65 to 1.1 for eight in ten. About a quarter of those were measured as diffusivities, which we multiplied by our own heat capacities. For 19 oxide and nitride films the median was 0.8 too, but that range was 0.5 to 1.6, and it predicted the changes between one laboratory's films no better than assuming none. In–Zn and In–Ga–Zn oxides read 0.45 to 0.75, and no oxide of Hf or Zr could be checked. Other temperatures are nearly unchecked, and the cold values can be much lower still, as Si₃N₄'s was at 100 K.", "at_300_k_w_per_m_k": 0.784, "along_x_y_and_z_at_300_k_w_per_m_k": [0.727, 0.832, 0.794], "by_temperature_w_per_m_k": {"100 K": 0.387, "150 K": 0.541, "200 K": 0.653, "250 K": 0.73, "300 K": 0.784, "400 K": 0.851, "500 K": 0.887, "600 K": 0.908}}, "dielectric_response": {"method": "Perturbation theory in r²SCAN+rVV10 by our DFT code, on a shifted 2×2×2 mesh, with the ions' part from the harmonic modes at Γ. One soft mode can dominate that part in a cell.", "known_error": "These weren't themselves checked against measurements. In 356 oxide cells both constants were a median 2% above those of a method in VASP, whose static constant erred by about 25% against measured oxides. That one was 1.6 to 1.8 times too high for five of nine films with much La or Zr, and only 0.4 to 0.6 of the four highest measured constants, those of Nb₂O₅, SrTa₂O₆, LaLuO₃ and a bismuth borate.", "electronic_dielectric_constant": 3.91, "static_dielectric_constant": 18.6, "mean_born_charges_e": {"Al": 2.85, "Hf": 4.62, "La": 4.09, "O": -2.35}}, "run_times": ["r²SCAN+rVV10 relaxation, perturbation theory with a field and Allen–Feldman sums in our DFT code (101 atoms): 681 s on 16 vCPUs (AMD EPYC)."]}